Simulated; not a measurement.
{"formula": "Mg3PtAg2", "space_group": "P-3m1", "property": "orbital make-up of the electronic states", "method": {"name": "r²SCAN, with Löwdin's projections of the states", "program": "our DFT code", "known_error": "In our tests on 61 crystals, our DFT code and VASP agreed within 0.05 eV on a centre and 1 point on a share nine times in ten, but another choice of orbitals often changes a share by 10 to 60% of itself, and typically moves a centre by 0.1 eV, or by 0.3 for an early metal's d and 0.7 for a metal's p."}, "notes": ["Our DFT code projects the states on free atoms' orbitals, made orthogonal by Löwdin's method, and our own script averages over energy, so counts and shares are approximate.", "A shell's centre is the mean energy of the middle 80% of its filled states, over all its element's atoms, and its marks are the means around their 10% and 90% points. Its count includes its share of the bonds, so a formally empty shell has one too.", "Energies are from the Fermi level, and states are counted down to −12 eV. A shell may have gaps between its marks, so its centre is a mean and needn't be a level. Weight in a distant band can pull a mark far out, and the centre too.", "Densities of states are of both spins, and are converged to about 5%, except beside narrow peaks and in dips. Those at the Fermi level are averaged over about 0.1 eV, so beside a steep edge they take in its tail.", "These states are calculated without spin–orbit coupling, which would split Pt 5d."], "caution": "Some of these results are doubtful; see the notes after them.", "values": {"filled_shells": {"Pt 5d": {"electrons_per_atom": 9.5, "centre_eV": -3.13, "lower_mark_eV": -4.5, "upper_mark_eV": -2.2}, "Ag 4d": {"electrons_per_atom": 9.9, "centre_eV": -5.47, "lower_mark_eV": -6.1, "upper_mark_eV": -4.5}}, "states_at_the_fermi_level_per_eV_per_atom": 0.3, "mean_states_per_eV_per_atom_in_ranges_from_the_fermi_level": {"−1.5 to 0 eV": 0.3, "−0.3 to 0 eV": 0.31, "0 to 0.3 eV": 0.29, "0 to 1.5 eV": 0.26}, "shares_at_the_fermi_level_percent": {"Pt 5d": 11, "Ag 4d": 3, "the rest": 86}, "states_at_the_fermi_level_per_eV_per_atom_of_its_element": {"Pt 5d": 0.2, "Ag 4d": 0.031}}, "structure": {"cell": {"a": 4.58, "c": 11.261}, "sites": [["Mg", "2c", 0, 0, 0.2424], ["Mg", "2d", "1/3", "2/3", 0.0828], ["Mg", "2d", "1/3", "2/3", 0.5911], ["Pt", "2d", "1/3", "2/3", 0.8354], ["Ag", "1a", 0, 0, 0], ["Ag", "1b", 0, 0, 0.5], ["Ag", "2d", "1/3", "2/3", 0.3335]], "relaxed_in": "r²SCAN", "starting_structure": "a calculated one from the Alexandria database"}, "ground_state": {"method": "r²SCAN", "program": "our DFT code", "energy_above_hull_meV_per_atom": 5, "magnetic_order": "none"}, "notes_on_the_results": {"notes": ["Within 1.5 eV of the Fermi level the density of states, per eV and atom and averaged over about 0.1 eV, is highest (0.32) at −1.00 eV. Within 1.5 eV of the Fermi level it is lowest (0.22) at +1.10 eV.", "The rest of the states lies in shells that aren't named, such as most elements' outer s, or in no orbital, as between the atoms. At the Fermi level it is so large that the named shells are a poor description. Most metals' empty p shells aren't projected on, so their neighbours' counts and shares take in part of that weight."]}, "run_times": {"this_property": ["Our DFT code, r²SCAN single point with density of states (12 atoms, 324 k-points, 1,734-point k-mesh for the density of states): 21 s on 16 vCPUs (AMD EPYC)."]}}